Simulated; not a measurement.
{"formula": "CaFe4Sb12", "space_group": "Im-3", "property": "relaxed structure and ground state", "method": {"name": "r²SCAN", "program": "dft", "spin_orbit_shift_from": {"band gap": "r²SCAN+SOC", "formation energy": "r²SCAN+SOC"}, "in_general": "The crystal is relaxed with density functional theory in a plane-wave PAW code, using r²SCAN, a meta-GGA functional, with spin. DFT starts from a learned potential's guess (PET-MAD or PET-OMat) where that lies near the starting structure, and from the starting structure too where the guess goes far. A few collinear magnetic orders are tried wherever a moment survives, and the relaxation keeps the starting symmetry unless such an order lowers it. All this is at 0 K, for perfectly ordered crystals, without zero-point energy, spin–orbit coupling, a Hubbard U or long-range dispersion forces.", "caveats": ["In our tests r²SCAN made most magnetic metals' net moments too large, a few by over half. A weak moment can be several times too large, and even a large one may not be real.", "r²SCAN puts the magnetic metals Cr, Fe and Co too low in energy beside many of their compounds, so one that has been made can seem unstable, most of all where that element is among its competing phases. In our tests, the formation energies of CoSb, Co₂P, Zr₂Co, HfCo₂, FeGe, FeSi and Cr₃Si lay about 0.1 to 0.2 eV per atom above measured ones, but those of Pt's alloys with Cr or Fe (CrPt₃, FePt, FePt₃ and Fe₃Pt) lay about as far below."]}, "notes": ["r²SCAN puts the magnetic metals Cr, Fe and Co too low in energy beside many of their compounds, so one that has been made can seem unstable, most of all where that element is among its competing phases. In our tests, the formation energies of CoSb, Co₂P, Zr₂Co, HfCo₂, FeGe, FeSi and Cr₃Si lay about 0.1 to 0.2 eV per atom above measured ones, but those of Pt's alloys with Cr or Fe (CrPt₃, FePt, FePt₃ and Fe₃Pt) lay about as far below.", "In our tests r²SCAN made most magnetic metals' net moments too large, a few by over half. A weak moment can be several times too large, and even a large one may not be real."], "structure": {"cell": {"a": 9.199}, "sites": [["Ca", "2a", 0, 0, 0], ["Fe", "8c", 0.25, 0.25, 0.25], ["Sb", "24g", 0, 0.1598, 0.3364]], "relaxed_in": "r²SCAN", "starting_structure": "a calculated one from the Materials Project", "before_relaxation": {"space_group": "Im-3", "cell": {"a": 9.159}, "sites": [["Ca", "2a", 0, 0, 0], ["Fe", "8c", 0.25, 0.25, 0.25], ["Sb", "24g", 0, 0.1606, 0.3349]]}}, "values": {"volume_Å3_per_atom": 22.9, "density_g_per_cm3": 7.36, "formation_energy_eV_per_atom": -0.082, "cohesive_energy_eV_per_atom": 3.1, "band_gap_eV": 0.0, "formation_energy_with_spin_orbit_eV_per_atom": -0.079, "band_gap_with_spin_orbit_eV": 0.0, "magnetic_order": "antiferromagnetic", "net_spin_moment_μB_per_formula_unit": 0.0, "largest_atomic_spin_moment_μB": 1.45}, "notes_on_the_results": {"notes": ["Relaxed CaFe₄Sb₁₂: space group Im-3, 17 atoms in the primitive cell, 22.90 Å³ per atom, 7.36 g/cm³", "Neighbours: Ca has 12 Sb at 3.43 Å [distorted icosahedron]. Fe has 6 Sb at 2.57 Å [octahedron, angles 85 to 95°]. Sb has 2 Fe at 2.57 Å (127° apart), 2 Sb at 2.94 and 3.01 Å and 1 Ca at 3.43 Å. The shortest Ca–Fe distance is 3.98 Å.", "Formation energy: −0.082 eV per atom, from fcc Ca (space group Fm-3m), ferromagnetic bcc Fe (space group Im-3m) and rhombohedral Sb (space group R-3m).", "Magnetism: antiferromagnetic, with no net moment. Spins are opposed in all of the Fe–Fe pairs at 4.60 Å and in none at 6.50 Å. The spins form alternating (111) layers, 2.7 Å apart. The moments within atomic spheres, whose radii are about 0.4 of each atom's shortest bond and so grow with it, are Fe ±1.45 μB.", "This is the lowest state found from 11 collinear starts. On the structure relaxed from parallel spins, rougher runs with fewer k-points give the states these energies in meV per Fe, by the share of Fe–Fe pairs that are opposed: this order (all at 4.58 Å), −38; 2/3 at 4.58 Å, −18.1; half at 4.58 Å, −16.6; 1/3 at 4.58 Å, −8.5; parallel (0.9 μB on Fe), 0. With each relaxed and with the full k-points, this state lies 46 meV per Fe below parallel spins. The list leaves out the state without moments, which lies at +136.", "Band gap (r²SCAN): none, so it is a metal. The density of states at the Fermi level, averaged over about 0.1 eV, is 0.25 per eV per atom.", "In r²SCAN it is a metal with spin–orbit coupling and without it. The coupling raises the density of states at the Fermi level by 0.01 per eV per atom, to 0.26.", "Spin moments in μB with the coupling (and without it, on the same k-mesh), given without their signs, and started from the ground state's own along c: Fe 1.46 (1.45). Orbital moments aren't counted.", "In r²SCAN the coupling raises the formation energy by 0.003 eV per atom, to −0.079."]}, "run_times": {"this_calculation": ["r²SCAN single point, 6 runs (17 atoms): from 10 s (3×3×3 k-mesh, spin-polarised) to 24 s (108 k-points, spin-polarised, light settings) on 4 vCPUs (AMD EPYC), summing to 96 s.", "r²SCAN single point, 13 runs (spin-polarised): from 10 s (17 atoms, 5×5×5 k-mesh, light settings) to 30 s (34 atoms, 128 k-points) on 16 vCPUs (AMD EPYC), summing to 4.0 min.", "r²SCAN relaxation, 5 runs (spin-polarised): from 14 s (17 atoms, 5×5×5 k-mesh, 5 steps) to 40 s (34 atoms, 54 k-points, 6 steps) on 16 vCPUs (AMD EPYC), summing to 1.8 min.", "r²SCAN single point with band energies (34 atoms, 128 k-points, bands at 32 k-points, spin-polarised): 65 s on 16 vCPUs (AMD EPYC).", "r²SCAN single point with density of states (34 atoms, 32 k-points, 256-point k-mesh for the density of states, spin-polarised): 34 s on 16 vCPUs (AMD EPYC).", "r²SCAN+SOC single point with density of states (34 atoms, 32 k-points, 256-point k-mesh for the density of states): 47 min on 16 vCPUs (AMD EPYC).", "Together these used 15 vCPU-hours."]}}